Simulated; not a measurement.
{"formula": "Co2P3O10", "space_group": "P2_1/m", "property": "relaxed structure and formation energy", "method": {"name": "r²SCAN+U (U = 2.3 eV on Co)", "program": "dft", "known_error": "On oxides and halides with a U in our tests, it missed measured formation enthalpies by 0.03 eV per atom and volumes by 1% on average. Its competing phases and elements may have used any of our builds. Put on one zero, their energies agreed within 0.13 meV per atom in nine of ten, but about one magnetic run in fifty ended in another state."}, "notes": ["A learned potential took the relaxation's first steps, and DFT finished it. No distortion of lower symmetry was looked for, except any that an order of spins or orbitals brings, so the crystal may be unstable against one.", "The hull is built from a list of measured and predicted phases of these elements, in the same method. Most of those were relaxed by a learned potential and then loosely by DFT, which in a few left the potential's cell as it was.", "The energies of the metals with a U, and of O₂, F₂ and Cl₂, each have a shift that is fitted to measured formation enthalpies.", "A label such as P1 counts that element's sites, in the structure's order.", "The formation energy is relative to Co's fitted energy, black P (measured enthalpies usually start from red P or else from white P, which lies higher) and O₂'s fitted energy.", "Our list of phases has no other structure of this formula, so none was compared.", "The relaxed crystal is itself among the listed phases, one from the Materials Project.", "Its gap is called direct or indirect in the zone of the magnetic cell, which is twice as large as the crystal's primitive cell and folds its bands.", "In our tests on oxides, the gap in r²SCAN with a U missed measured ones by 0.5 eV on average, and was about as often too wide as too narrow.", "r²SCAN+U can choose the wrong magnetic order, or give one to a crystal that really has none."], "caution": "Some of these results are doubtful; see the notes after them.", "structure": {"cell": {"a": 4.669, "b": 8.359, "c": 8.879, "beta": 98.58}, "sites": [["Co", "4f", 0.0514, 0.071, 0.3307], ["P", "2e", 0.3336, 0.25, 0.8129], ["P", "2e", 0.4751, 0.25, 0.1491], ["P", "2e", 0.6114, 0.25, 0.5399], ["O", "2e", 0.2993, 0.25, 0.4553], ["O", "2e", 0.5238, 0.25, 0.9759], ["O", "2e", 0.5956, 0.25, 0.7163], ["O", "2e", 0.7881, 0.25, 0.2346], ["O", "4f", 0.1702, 0.0977, 0.7874], ["O", "4f", 0.2266, 0.597, 0.4897], ["O", "4f", 0.3158, 0.0985, 0.1802]], "relaxed_in": "r²SCAN+U (U = 2.3 eV on Co)", "before_relaxation": {"source": "a calculated one from the Alexandria database", "space_group": "P2_1/m", "cell": {"a": 4.712, "b": 8.45, "c": 8.951, "beta": 98.5}, "sites": [["Co", "4f", 0.0515, 0.0702, 0.3297], ["P", "2e", 0.3311, 0.25, 0.8126], ["P", "2e", 0.4738, 0.25, 0.149], ["P", "2e", 0.6113, 0.25, 0.5393], ["O", "2e", 0.3007, 0.25, 0.4536], ["O", "2e", 0.5221, 0.25, 0.9756], ["O", "2e", 0.5929, 0.25, 0.7159], ["O", "2e", 0.7859, 0.25, 0.2343], ["O", "4f", 0.1693, 0.0977, 0.7882], ["O", "4f", 0.2255, 0.5972, 0.489], ["O", "4f", 0.3128, 0.099, 0.1794]]}}, "values": {"formation_energy_eV_per_atom": -2.094, "energy_above_hull_meV_per_atom": 27, "band_gap_eV": 0.34, "gap_is_direct": true, "least_direct_gap_eV": 0.34, "density_g_per_cm3": 3.59, "volume_Å3_per_atom": 11.42, "magnetic_order": "antiferromagnetic", "kind_of_order_is_decided_in_this_method": false, "net_moment_μB_per_formula_unit": 0.0, "dimensions_of_bonding": 3, "is_polar": false, "nearest_neighbours_Å": {"P–O": 1.48, "Co–O": 1.96}, "neighbours": {"Co": "6 O at 1.96 to 2.21 Å [CoO₆ octahedron, uneven bonds, angles 78 to 109°]", "P1, P2 and P3": "4 O at 1.48 to 1.60 Å", "O1, O4 and O6": "1 P at 1.53 to 1.54 Å and 2 Co at 2.04 to 2.21 Å", "O2 and O3": "2 P at 1.58 to 1.60 Å (133 to 138° apart)", "O5 and O7": "1 P at 1.48 to 1.51 Å and 1 Co at 1.96 Å (P–O–Co 127 to 157°)"}, "shortest_distances_of_other_pairs_Å": {"Co–Co": 2.99}, "lowest_mixture_of_other_formulas": [{"formula": "CoP2O6", "space_group": "C2/c", "share_of_atoms": 0.6, "formation_energy_eV_per_atom": -2.231, "structure_is_from": "the Materials Project"}, {"formula": "Co2P2O7", "space_group": "P2_1/c", "share_of_atoms": 0.367, "formation_energy_eV_per_atom": -2.133, "structure_is_from": "the Materials Project"}, {"formula": "O2", "share_of_atoms": 0.033}], "energy_above_that_mixture_meV_per_atom": 27}, "notes_on_the_results": {"notes": ["Through its 6 O, Co shares edges with 2 Co, and corners with 6 P. Through its 4 O, P1 shares corners with 2 Co and 2 P (P–O–P 133 to 138°). Through its 4 O, P2 shares corners with 4 Co and 1 P (P–O–P 138°). Through its 4 O, P3 shares corners with 6 Co and 1 P (P–O–P 133°).", "Occupations of the d shells' natural orbitals, out of 1 for each spin, with U = 2.3 eV on Co: Co, majority 1.00 × 3, 0.99 × 2 and minority 1.00, 0.69, 0.15, 0.12, 0.06.", "The electrons with a U may settle in several states, and this is the lowest that a search found in this cell."]}, "run_times": {"relaxation_and_ground_state": ["The learned potential PET-OMat, first guess at the structure, which DFT may not use (30 atoms): 8 s on 4 vCPUs (Intel Xeon).", "r²SCAN+U single point, 31 runs (spin-polarised): from 11 s (30 atoms, 40 k-points, light settings) to 56 s (60 atoms, 60 k-points) on 16 vCPUs, summing to 11 min.", "r²SCAN+U single point (30 atoms, 45 k-points, light settings): 13 s on 4 vCPUs (AMD EPYC).", "r²SCAN+U search for the lowest filling of the orbitals, 2 runs (spin-polarised, light settings): 66 s (60 atoms, 4 k-points) and 3.6 min (30 atoms, 8 k-points) on 4 vCPUs (AMD EPYC).", "r²SCAN+U relaxation (30 atoms, 60 k-points, spin-polarised, 7 steps): 40 s on 16 vCPUs (AMD EPYC).", "r²SCAN+U single point with band energies, 2 runs (60 atoms, 60 k-points, spin-polarised): 1.8 min (bands at 88 k-points) and 2.8 min (bands at 49 k-points) on 16 vCPUs.", "Together these used 4.7 vCPU-hours."]}}